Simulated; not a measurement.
{"material": "amorphous Ta₅₁Ti₄₉ oxide", "nominal_atomic_percent": {"O": 69.28, "Ta": 15.67, "Ti": 15.05}, "how_its_cells_were_made": "The learned potential PET-MAD-S 1.6 cooled 6 melts of about 102 atoms (starting temperature 3700 to 4200 K) at 81 to 93 K/ps, with its pressure corrected to DFT's, to 45% of their starting temperature, and then to 300 K in a few ps. VASP, in r²SCAN+rVV10 without spin, then relaxed each glass's atoms and volume at 0 K. Springs kept the hot anions from pairing. So fast a quench leaves more disorder than a real glass has, and the composition may really crystallise or unmix.", "cell": "Number 4 of 6. One cell's values scatter about the glass's.", "atoms_in_the_cell": {"O": 72, "Ta": 16, "Ti": 16}, "structure": {"method": "A learned potential's quench, last relaxed in r²SCAN+rVV10 by our DFT code.", "cubic_cell_side_angstrom": 10.777, "positions_angstrom": {"O": [[2.28, 2.75, 2.08], [8.4, 0.13, 9.12], [4.72, 9.65, 10.31], [2.5, 3.81, 4.6], [6.02, 4.89, 4.85], [0.7, 3.72, 10.75], [4.08, 0.73, 2.85], [10.74, 10.24, 5.25], [3.47, 4.25, 10.65], [10.45, 1.77, 1.74], [8.24, 3.36, 4.02], [4.89, 5.19, 7.33], [2.57, 5.51, 8.58], [6.4, 3.99, 1.25], [8.34, 9.08, 4.21], [2.47, 0.39, 0.62], [1.8, 6.32, 0.4], [6.5, 8.26, 9.23], [9.27, 8.62, 9.94], [0.02, 4.78, 7.54], [9.81, 6.62, 1.21], [8.7, 6.43, 8.49], [5.84, 7.75, 4.23], [5.32, 8.14, 6.74], [0.85, 1.73, 7.08], [9.69, 5.86, 4.82], [9.25, 1.1, 6.87], [6.88, 6.38, 0.33], [1.06, 5.23, 2.54], [4.82, 9.24, 1.86], [0.92, 8.92, 0.88], [9.44, 0.98, 3.94], [1.88, 1.22, 4.85], [6.99, 2.27, 8.74], [3.91, 2.2, 8.64], [8.52, 4.2, 10.16], [5.61, 4.26, 9.69], [2.79, 10.38, 6.57], [5.16, 6.89, 1.85], [9.19, 3.82, 1.67], [2.61, 3.5, 7.11], [9.61, 10.12, 1.74], [10.48, 9.78, 7.97], [5.32, 1.56, 0.29], [6.92, 1.76, 5.96], [8.16, 4.3, 6.68], [3.72, 4.94, 2.23], [4.82, 2.85, 3.76], [1.04, 7.76, 8.94], [9.84, 7.76, 6.67], [3.32, 8.48, 8.51], [1.52, 8.44, 6.03], [10.5, 0.72, 10.37], [0.06, 8.09, 3.55], [7.82, 5.78, 2.94], [4.42, 6.8, 10.27], [7.24, 9.34, 0.8], [1.78, 0.23, 8.66], [1.38, 5.87, 5.36], [1.12, 10.47, 2.99], [5.92, 10.27, 4.91], [2.48, 7.31, 2.8], [9.85, 2.63, 8.86], [3.45, 9.32, 4.12], [10.71, 3.2, 5.16], [5.63, 0.0, 7.88], [4.2, 1.57, 5.83], [3.85, 6.53, 4.74], [6.95, 1.27, 3.0], [7.75, 9.45, 7.02], [7.33, 6.78, 5.88], [8.09, 1.78, 0.61]], "Ta": [[8.6, 2.15, 2.65], [5.84, 8.17, 0.37], [5.78, 1.36, 4.55], [5.07, 5.24, 0.74], [1.92, 10.03, 4.81], [9.06, 4.64, 8.23], [5.42, 6.34, 5.89], [2.89, 1.5, 7.2], [2.59, 5.49, 3.73], [9.87, 2.74, 0.03], [0.74, 7.29, 1.71], [7.94, 5.1, 4.77], [4.25, 0.17, 1.02], [3.93, 4.16, 8.62], [1.59, 9.2, 7.85], [7.34, 0.8, 7.63]], "Ti": [[2.58, 6.96, 9.58], [8.88, 8.32, 8.11], [6.59, 2.75, 10.51], [8.74, 10.05, 10.77], [10.55, 0.82, 8.44], [10.48, 1.41, 5.52], [3.13, 2.25, 3.63], [5.16, 9.07, 8.35], [8.32, 5.51, 1.25], [1.08, 4.17, 6.16], [0.72, 0.09, 1.29], [4.34, 7.99, 3.24], [10.77, 7.2, 5.28], [6.92, 8.83, 5.37], [9.8, 9.83, 3.58], [2.0, 4.26, 1.1]]}}, "density": {"method": "The volume that VASP's r²SCAN+rVV10 gave after the learned potential's quench.", "known_error": "It was 4% from the measured density (root mean square) in 45 oxide glasses and dense films.", "g_per_cm3": 6.38}, "thermal_conductivity": {"method": "Calculated by the harmonic theory of Allen and Feldman, in r²SCAN+rVV10 without spin, by our plane-wave PAW DFT code. That relaxed the cell's atoms again at its volume, to 0.003 eV/Å, and found its force constants by perturbation theory, at 500 eV and Γ. They were interpolated to 4×4×4 wavevectors, with the long-ranged forces of the Born charges. A mode's diffusivity sums its couplings to the others by the heat flux, and we gave that sum's delta function a Gaussian's standard deviation of 1.2 meV, which is four spacings of the lower half of the modes. The modes have Bose–Einstein statistics, and the structure is frozen at every temperature. Anharmonicity, the long free paths of sound waves, any electrons' heat and a film's interfaces are left out.", "known_error": "It usually reads low, and it failed its check on films. For about 55 bulk oxide glasses at room temperature, it gave a median 0.8 of the measured value, and 0.65 to 1.1 for eight in ten. About a quarter of those were measured as diffusivities, which we multiplied by our own heat capacities. For 19 oxide and nitride films the median was 0.8 too, but that range was 0.5 to 1.6, and it predicted the changes between one laboratory's films no better than assuming none. In–Zn and In–Ga–Zn oxides read 0.45 to 0.75, and no oxide of Hf or Zr could be checked. Other temperatures are nearly unchecked, and the cold values can be much lower still, as Si₃N₄'s was at 100 K.", "at_300_k_w_per_m_k": 0.863, "along_x_y_and_z_at_300_k_w_per_m_k": [0.854, 0.873, 0.864], "by_temperature_w_per_m_k": {"100 K": 0.392, "150 K": 0.565, "200 K": 0.695, "250 K": 0.792, "300 K": 0.863, "400 K": 0.956, "500 K": 1.01, "600 K": 1.04}}, "dielectric_response": {"method": "Perturbation theory in r²SCAN+rVV10 by our DFT code, on a shifted 2×2×2 mesh, with the ions' part from the harmonic modes at Γ. One soft mode can dominate that part in a cell.", "known_error": "These weren't themselves checked against measurements. In 356 oxide cells both constants were a median 2% above those of a method in VASP, whose static constant erred by about 25% against measured oxides. That one was 1.6 to 1.8 times too high for five of nine films with much La or Zr, and only 0.4 to 0.6 of the four highest measured constants, those of Nb₂O₅, SrTa₂O₆, LaLuO₃ and a bismuth borate.", "electronic_dielectric_constant": 5.18, "static_dielectric_constant": 26.2, "mean_born_charges_e": {"O": -2.64, "Ta": 6.46, "Ti": 5.45}}, "run_times": ["r²SCAN+rVV10 relaxation, perturbation theory with a field and Allen–Feldman sums in our DFT code (104 atoms): 510 s on 16 vCPUs (AMD EPYC)."]}